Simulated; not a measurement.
{"reaction": "Ga(OEt)3 + NH3 → Ga(NH2)(OEt)2 + EtOH", "what": "Exchange of OEt in triethoxogallium with NH3, in the gas", "ligands": {"OEt": "ethoxo", "NH2": "amido"}, "about": "Each species is calculated as one uncharged molecule in vacuum, in its lowest form found, whatever its form in a real solid, liquid or vapour. Molecules are chosen to fill series, and some have never been made.", "series": ["Exchange of OEt in M(OEt)3 with NH3, in the gas", "Exchange of X in GaX3 with NH3, in the gas", "Exchange of OEt in Ga(OEt)3 with a co-reactant, in the gas"], "method": {"program": "The DFT code, in Gaussian basis sets, with all electrons and scalar relativity (X2C).", "structures": "Shapes, conformers and spins were searched with the learned potential OrbMol-v2. The lowest few of each spin were then relaxed in PBE0-D3(BJ), which also gave the harmonic vibrations. That used x2c-TZVPPall on C and H, and the energies' basis on other atoms.", "energies": "Single points on those structures, each with a search for lower electronic states, in x2c-TZVPPall (quadruple zeta from K on) with added diffuse functions, and with no counterpoise correction. Open shells are unrestricted, and so is a singlet where that lowers it. Each species has the spin that is lowest in ωB97M-V, which is the main method. ωB97M(2) is a double hybrid.", "CCSD(T)": "On restricted Hartree–Fock orbitals, in x2c-TZVPPall, plus MP2's change on going to x2c-QZVPPall with added diffuse functions. Hf to Hg instead have cc-pwCVTZ-PP and cc-pwCVQZ-PP, with core potentials. The valence is correlated, with any shells just under it, and the rest is frozen. It isn't extrapolated to a complete basis.", "thermal_terms": "An ideal gas at 1 bar, of rigid rotors with PBE0-D3(BJ)'s unscaled harmonic vibrations. The entropy of modes under about 100 cm⁻¹ is damped by Grimme's formula. Only one conformer counts, so entropies and free energies of floppy molecules are rough. All the methods share these terms, and the spin–orbit shift.", "charges_and_bond_orders": "Intrinsic charges and spin populations come from the DFT code's own form of intrinsic atomic orbitals, and bond orders are Wiberg–Mayer indices in similar orbitals.", "spin_orbit_coupling": "Only degenerate radicals' first-order lowering is counted, from their PBE0 orbitals, or for a free atom from the DFT code's built-in PBE atom."}, "check_against_measurements": "This reaction counts as unchecked, as the check had too few cases like it. On 30 measured exchange enthalpies (nearly all the mean, per ligand, of replacing all of a centre's halides, methyls or hydrides with HF or water), ωB97M-V is off by a mean of 5 kJ/mol (11%), and passes the marks that were set beforehand.", "check_of_the_search": "Of 139 random reactions that were searched again, with 2.5 times the effort and other random starts, 0 of 263 species and 2 of 32 saddles came out over 4 kJ/mol lower. The largest fall in a barrier was 41 kJ/mol (13%). The reaction enthalpies moved by a mean of 0.1 kJ/mol (0.04%). That leaves out 1 whose repeat hadn't ended.", "products_less_reactants": {"enthalpy_at_298_K_kJ_per_mol": {"ωB97M-V": 17.5, "PBE0-D3(BJ)": 16.2, "r²SCAN-D4": 21.7, "ωB97M(2)": 20.2, "CCSD(T)": 19.4}, "agreement": "The 5 values agree on its sign. They span 6 kJ/mol, or 32% of ωB97M-V's.", "its_parts_kJ_per_mol": {"ωB97M-V electronic energy": 18.4, "spin–orbit shift": 0.0, "PBE0-D3(BJ) zero-point energy": 1.7, "heating to 298 K": -2.6}, "PBE0-D3(BJ)_entropy_at_298_K_J_per_mol_K": 36, "ωB97M-V_Gibbs_energy_at_1_bar_kJ_per_mol": {"298 K": 7, "500 K": -3, "700 K": -14}, "D3(BJ)_dispersion's_part_of_PBE0's_value_kJ_per_mol": 3.8}, "barrier": {"path": "One step, in the reactant's spin, in which one molecule of the co-reactant binds to the centre, and passes a hydrogen to the leaving ligand's donor atom. No other mechanism was searched, and one may be faster. Any complex of the two reactants isn't calculated here. Where a Lewis acid meets a base such as NH3 or H2O, the barrier from their complex can be higher by 100 kJ/mol or more.", "search": "It's the lowest found in 48 tries with the learned potential OrbMol-v2, refined in PBE0-D3(BJ). Only the potential's own saddle, which lies close by, was followed downhill to both sides.", "check_against_measurements": "This kind of step is unchecked, as the check had no such case. A check on 9 measured activation energies (of β-hydride elimination from alkyls of B, Al and Ga, and of the decay of SiH4, Si2H6 and GeH4) missed its marks, as only 5 gave a saddle in PBE0. With ωB97M-V added for such saddles, 9 of the same cases give one, and ωB97M-V is off by a mean of 10 kJ/mol (6.3%), and most on Si2H6, whose saddle lies under its products. Its changes between like molecules are 83% off, and too few are clear for a verdict.", "notes": ["The saddle lies below the separate reactants, which first bind to each other.", "In enthalpy the saddle lies below the separate products, so parting those takes more than this barrier."], "from_the_separate_reactants_to_the_saddle_without_tunnelling": {"enthalpy_at_298_K_kJ_per_mol": {"ωB97M-V": -23.8, "PBE0-D3(BJ)": -32.1, "r²SCAN-D4": -32.9, "ωB97M(2)": -20.3, "CCSD(T)": -22.7}, "agreement": "The 5 values agree on its sign. They span 13 kJ/mol, or 53% of ωB97M-V's.", "its_parts_kJ_per_mol": {"ωB97M-V electronic energy": -17.4, "spin–orbit shift": 0.0, "PBE0-D3(BJ) zero-point energy": -1.3, "heating to 298 K": -5.1}, "PBE0-D3(BJ)_entropy_at_298_K_J_per_mol_K": -152, "ωB97M-V_Gibbs_energy_at_1_bar_kJ_per_mol": {"298 K": 21, "500 K": 52, "700 K": 82}, "D3(BJ)_dispersion's_part_of_PBE0's_value_kJ_per_mol": -12.7}, "saddle_in_PBE0-D3(BJ)": {"imaginary_wavenumber_cm⁻¹": 1117, "breaking": [{"bond": "N–H", "length_Å": 1.337, "order": 0.41}, {"bond": "Ga–O", "length_Å": 1.987, "order": 0.42}], "forming": [{"bond": "O–H", "length_Å": 1.187, "order": 0.42}, {"bond": "Ga–N", "length_Å": 1.952, "order": 0.61}], "moving_hydrogen's_intrinsic_charge_e": 0.36, "centre's_intrinsic_charge_e": 1.18, "atoms_Å": "Ga 0.000 0.000 0.000; C -0.379 3.493 0.513; C 0.836 2.595 0.602; O 0.511 1.315 1.087; H -1.097 3.096 -0.206; H -0.866 3.563 1.487; H -0.096 4.500 0.195; H 1.325 2.546 -0.384; H 1.570 3.030 1.290; C -3.274 1.153 -1.478; C -2.236 0.208 -2.031; O -0.937 0.619 -1.639; H -4.275 0.843 -1.787; H -3.101 2.169 -1.836; H -3.245 1.163 -0.387; H -2.274 0.202 -3.125; H -2.430 -0.813 -1.682; C -2.497 -0.435 2.170; C -1.343 -1.401 2.001; O -0.833 -1.418 0.689; H -3.299 -0.671 1.467; H -2.902 -0.486 3.183; H -2.167 0.593 1.995; H -1.678 -2.419 2.227; H -0.556 -1.156 2.726; N 1.124 -0.527 -1.506; H 0.021 0.028 -2.018; H 2.011 -0.066 -1.653; H 1.252 -1.522 -1.622"}}, "rates": {"method": "Transition-state theory for this one path, with no tunnelling or recrossing, for a free precursor molecule in 100 Pa of the co-reactant. It's capped where the step or its reverse would outrun the collisions of hard spheres 5 Å across. Where the two bind by over about 90 kJ/mol, most of the precursor can be held as their complex, and reacts more slowly than this. It's the forward rate alone, in the high-pressure limit, so a small molecule at a reactor's pressure can be far slower, and a surface far faster. The rates aren't checked against measurements, and an error of 10 kJ/mol changes one 8-fold at 300 °C. The methods share their entropies, whose error can be tenfold too, and isn't in the spread.", "200 °C": {"log10_of_the_rate_per_s": {"ωB97M-V": 4.7, "PBE0-D3(BJ)": 5.6, "r²SCAN-D4": 5.7, "ωB97M(2)": 4.3, "CCSD(T)": 4.6}, "spread_across_methods_in_powers_of_ten": 1.4, "in_ωB97M-V": {"set_by": "the saddle", "ΔH_kJ_per_mol": -23, "log10_of_the_prefactor_of_exp(−ΔH/RT)_per_s": 2.1}}, "300 °C": {"log10_of_the_rate_per_s": {"ωB97M-V": 4.3, "PBE0-D3(BJ)": 5.1, "r²SCAN-D4": 5.1, "ωB97M(2)": 4.0, "CCSD(T)": 4.2}, "spread_across_methods_in_powers_of_ten": 1.1, "in_ωB97M-V": {"set_by": "the saddle", "ΔH_kJ_per_mol": -23, "log10_of_the_prefactor_of_exp(−ΔH/RT)_per_s": 2.2}}, "400 °C": {"log10_of_the_rate_per_s": {"ωB97M-V": 4.1, "PBE0-D3(BJ)": 4.7, "r²SCAN-D4": 4.8, "ωB97M(2)": 3.8, "CCSD(T)": 4.0}, "spread_across_methods_in_powers_of_ten": 1.0, "in_ωB97M-V": {"set_by": "the saddle", "ΔH_kJ_per_mol": -22, "log10_of_the_prefactor_of_exp(−ΔH/RT)_per_s": 2.4}}}, "species": [{"species": "Ga(OEt)3", "name": "triethoxogallium", "formula": "C6H15GaO3", "spin": "singlet", "starts_relaxed": {"by the learned potential": 48, "by DFT, until clearly higher": 3}, "in_PBE0-D3(BJ)": {"bonds_to_the_centre": [{"ligand": "OEt", "count": 3, "distances_Å": {"Ga–O": 1.766}, "bond_order": 0.85, "relaxed_force_constant_N_per_m": 379, "ligand's_intrinsic_charge_e": -0.41}], "angles_degrees": {"O–Ga–O": [120]}, "centre's_charge_e": {"intrinsic": 1.22, "Bader": 1.87}, "dipole_moment_D": 0.41, "highest_filled_level_eV": -7.79, "orbital_gap_eV": 7.15, "zero_point_energy_kJ_per_mol": 554.2, "entropy_at_298_K_J_per_mol_K": 499, "strongest_harmonic_infrared_bands_[cm⁻¹,km/mol]": [[651, 171], [1102, 207], [1134, 480], [3016, 190], [3117, 99]], "atoms_Å": "Ga 0.000 0.000 0.000; C 0.757 3.216 0.388; C 1.743 2.085 0.581; O 1.120 0.896 1.030; H 0.044 2.974 -0.404; H 0.208 3.407 1.312; H 1.275 4.134 0.100; H 2.293 1.908 -0.351; H 2.479 2.354 1.344; C -2.602 0.003 -2.071; C -1.167 -0.161 -2.519; O -0.254 0.510 -1.671; H -3.284 -0.476 -2.778; H -2.864 1.061 -2.005; H -2.755 -0.461 -1.093; H -1.033 0.268 -3.517; H -0.920 -1.227 -2.591; C -1.247 -0.900 2.939; C -0.645 -1.874 1.952; O -0.800 -1.452 0.610; H -2.304 -0.738 2.722; H -1.160 -1.282 3.959; H -0.726 0.061 2.898; H -1.145 -2.845 2.028; H 0.414 -2.037 2.187"}}, {"species": "NH3", "name": "ammonia", "formula": "H3N", "smiles": "N", "spin": "singlet"}, {"species": "Ga(NH2)(OEt)2", "name": "amidodiethoxogallium", "formula": "C4H12GaNO2", "spin": "singlet", "starts_relaxed": {"by the learned potential": 40, "by DFT, until clearly higher": 3}, "in_PBE0-D3(BJ)": {"bonds_to_the_centre": [{"ligand": "NH2", "count": 1, "distances_Å": {"Ga–N": 1.802}, "bond_order": 0.99, "relaxed_force_constant_N_per_m": 319, "ligand's_intrinsic_charge_e": -0.32}, {"ligand": "OEt", "count": 1, "distances_Å": {"Ga–O": 1.766}, "bond_order": 0.85, "relaxed_force_constant_N_per_m": 385, "ligand's_intrinsic_charge_e": -0.42}, {"ligand": "OEt", "count": 1, "distances_Å": {"Ga–O": 1.776}, "bond_order": 0.81, "relaxed_force_constant_N_per_m": 362, "ligand's_intrinsic_charge_e": -0.44}], "angles_degrees": {"N–Ga–O": [120, 124], "O–Ga–O": [117]}, "centre's_charge_e": {"intrinsic": 1.17, "Bader": 1.81}, "dipole_moment_D": 1.65, "highest_filled_level_eV": -7.47, "orbital_gap_eV": 6.78, "zero_point_energy_kJ_per_mol": 436.1, "entropy_at_298_K_J_per_mol_K": 457, "strongest_harmonic_infrared_bands_[cm⁻¹,km/mol]": [[338, 112], [641, 80], [1101, 93], [1138, 245], [1149, 87]], "atoms_Å": "Ga 0.000 0.000 0.000; N 0.384 -1.588 0.761; H 0.130 -2.435 0.281; H 1.241 -1.709 1.275; C -2.521 2.066 -0.793; C -1.656 1.326 -1.789; O -1.202 0.084 -1.291; H -1.941 2.331 0.095; H -2.907 2.991 -1.227; H -3.368 1.448 -0.489; H -2.231 1.107 -2.695; H -0.812 1.961 -2.088; C 0.934 1.461 2.927; C 1.629 1.609 1.590; O 0.730 1.537 0.508; H 0.160 2.222 3.038; H 1.645 1.569 3.750; H 0.463 0.478 3.017; H 2.424 0.855 1.499; H 2.120 2.586 1.534"}}, {"species": "EtOH", "name": "ethanol", "formula": "C2H6O", "smiles": "CCO", "spin": "singlet"}], "run_times": ["search over shapes, conformers and spins, with the learned potential OrbMol-v2, 4 runs (4 to 25 atoms): 11 to 188 s each on 4 vCPUs (AMD EPYC, Intel Xeon).", "PBE0-D3(BJ) relaxations and vibrations, in the DFT code, 2 runs (20 to 25 atoms): 334 to 454 s each on 8 vCPUs (AMD EPYC).", "single points in four functionals, with PBE0's charges and bond orders, in the DFT code, 2 runs (20 to 25 atoms): 133 to 186 s each on 8 vCPUs (AMD EPYC).", "PBE0-D3(BJ) relaxations and vibrations, in the DFT code, 2 runs (4 to 9 atoms): 7 to 13 s each on 4 vCPUs (AMD EPYC).", "single points in four functionals, with PBE0's charges and bond orders, in the DFT code, 2 runs (4 to 9 atoms): 15 to 28 s each on 4 vCPUs (AMD EPYC).", "CCSD(T) in a triple-zeta basis, and MP2 in a quadruple-zeta one, in the DFT code, 2 runs (25 to 29 atoms): 36 to 49 s each on one H200.", "CCSD(T) in a triple-zeta basis, and MP2 in a quadruple-zeta one, in the DFT code (4 atoms): 3 s on 4 vCPUs (AMD EPYC).", "CCSD(T) in a triple-zeta basis, and MP2 in a quadruple-zeta one, in the DFT code (20 atoms): 553 s on 16 vCPUs (AMD EPYC).", "CCSD(T) in a triple-zeta basis, and MP2 in a quadruple-zeta one, in the DFT code (9 atoms): 7 s on 8 vCPUs (AMD EPYC).", "search for the saddle point, with the learned potential OrbMol-v2 (29 atoms): 852 s on 4 vCPUs (AMD EPYC).", "PBE0-D3(BJ) saddle search and vibrations, in the DFT code (29 atoms): 182 s on 16 vCPUs (AMD EPYC).", "single points in four functionals, with PBE0's charges and bond orders, in the DFT code (29 atoms): 102 s on 16 vCPUs (AMD EPYC)."]}